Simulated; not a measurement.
{"formula": "UNp2O6", "space_group": "Immm", "property": "Mössbauer parameters", "of": {"nucleus": "237Np"}, "method": {"name": "r²SCAN", "program": "dft", "known_error": "In our tests its isomer shifts missed 6 measured ones by 6 mm/s on average, of a range of 92."}, "notes": ["The parameters are for atoms at rest. They are calculated with harder PAW data than usual. Velocities are for the γ ray of 59.54 keV. They are calculated without the U, on the structure and in the magnetic order that r²SCAN+U gave. The coupling is eQVzz, for the ground level's tabulated quadrupole moment Q of +3886 mb (Stone, IAEA, INDC(NDS)-0833, 2021).", "The isomer shift is against NpAl₂, from the density at the nucleus by a straight line that is fitted to the measured shifts of 6 sites. So few sites, of which only one is in a metal, make the known error itself unsure. The one of Np(VI) was missed by 16 mm/s when it was left out of the fit. We haven't compared this nucleus's calculated couplings with measured ones.", "Spin–orbit coupling is left out, which can move the gradients at and beside U and Np. In our tests it moved some heavy elements' by next to nothing, and Bi's in Bi₂Se₃ by over half.", "The gradients are those of the magnetic state, whose order, uneven filling of the orbitals or slight distortion can give a site a gradient or an asymmetry that the structure's symmetry forbids.", "The remaining notes are on the crystal's structure and ground state.", "The ground state's moments on uranium and neptunium are the spins alone, without the orbital moments that spin–orbit coupling brings. The real moments on uranium and neptunium, and their order, may be quite different, or they may vanish.", "In our tests on UO₂, CeO₂ and CeF₃, the gap in r²SCAN+U was about 1 to 3 eV too narrow (against the measured gaps in Chen and Kaltsoyannis, J. Phys. Chem. C 126, 11426, 2022; Lukens et al., Chemical Science, 2023; and Itoh et al., Journal of Luminescence, 2009).", "r²SCAN+U can choose the wrong magnetic order, or give one to a crystal that really has none."], "caution": "The crystal's structure or ground state is in some doubt; see the notes after the results.", "values": {"sites": {"Np": {"isomer_shift_mm_per_s": -2, "quadrupole_coupling_mm_per_s": null}}}, "structure": {"cell": {"a": 3.86, "b": 5.448, "c": 11.562}, "sites": [["U", "2a", 0, 0, 0], ["Np", "4i", 0, 0, 0.3331], ["O", "4h", 0, 0.2492, 0.5], ["O", "8l", 0, 0.2503, 0.1672]], "relaxed_in": "r²SCAN+U (U = 1 eV on uranium and 1 eV on Np)", "starting_structure": "a calculated one from the Alexandria database"}, "ground_state": {"method": "r²SCAN+U", "program": "dft", "energy_above_hull_meV_per_atom": 3, "magnetic_order": "ferromagnetic"}, "notes_on_the_results": {"notes": ["At Np the calculation gives a quadrupole coupling eQVzz of −3.55 mm/s, from Vzz = −1.81 at 86° to its shortest bond (to O) and η = 0.66, with Vzz in 10²¹ V/m².", "No quadrupole coupling is given as a value, since the f shell may be partly filled, and this calculation can't be relied on for which of its orbitals are filled.", "No hyperfine field is given, since at Np it usually comes mostly from the 5f electrons' orbital moment, which needs spin–orbit coupling.", "The remaining notes are on the crystal's structure and ground state.", "An order of the f orbitals strains the crystal by up to 0.7% and shifts atoms by up to 0.05 Å, which is averaged out in the structure that is given.", "The electrons with a U may settle in several states, and this is the lowest that a search found in this cell."]}, "run_times": {"this_property": ["r²SCAN single point (9 atoms, 84 k-points, spin-polarised): 1.7 min on 4 vCPUs (Intel Xeon).", "r²SCAN single point (9 atoms, 360 k-points, spin-polarised): 82 s on 16 vCPUs (Intel Xeon).", "r²SCAN single point with electric field gradients (9 atoms, 360 k-points, spin-polarised, 800 eV cutoff): 3.8 min on 16 vCPUs (Intel Xeon).", "Together these used 89 vCPU-minutes."]}}